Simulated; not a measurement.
{"formula": "CsLuS2", "space_group": "P6_3/mmc", "property": "infrared spectrum", "method": {"name": "r²SCAN+rVV10, from the harmonic vibrations at Γ and the Born charges, with the response to a field in r²SCAN", "program": "dft", "known_error": "In our tests of r²SCAN on 200 measured infrared and Raman lines of 41 crystals, half of the frequencies were within 1.6% and nine in ten within 7%, soft ones worst, but no intensity was compared with a measurement."}, "notes": ["By symmetry, the optical modes are A1g + E1g + 2E2g, seen in Raman spectra alone; 2A2u + 2E1u, seen in infrared spectra alone; and 2B1g + 2B2u + 2E2u, seen in neither.", "Only a few kinds of bond are examined in naming a mode's motion, so it may also stretch others.", "The lines are at their harmonic, transverse frequencies. Stability away from Γ wasn't calculated. Intensities are areas, averaged over directions and for a mole of the formula as it's written. A relative one has the largest as 100, and is null where symmetry forbids the line. Brackets give the direction of the field that is absorbed. Only the main shares of the kinetic energy are given.", "The remaining notes are on the crystal's structure and ground state.", "The gap in r²SCAN+rVV10 is typically 20 to 30% too narrow, by our tests."], "structure": {"cell": {"a": 3.97, "c": 15.961}, "sites": [["Cs", "2c", "1/3", "2/3", 0.25], ["Lu", "2a", 0, 0, 0], ["S", "4f", "1/3", "2/3", 0.5902]], "relaxed_in": "r²SCAN+rVV10", "starting_structure": "a calculated one from the Materials Project"}, "values": {"infrared_active_lines": 4, "strongest_line_cm-1": 180, "its_intensity_km_per_mol": 1028, "total_intensity_km_per_mol": 1352, "highest_polar_longitudinal_frequency_cm-1": 297, "lines": [{"frequency_cm-1": 37, "symmetry": "E2u", "relative_intensity": null, "raman_active": false, "kinetic_energy": "Lu 80%, S 20%"}, {"frequency_cm-1": 51, "symmetry": "E2g", "relative_intensity": null, "raman_active": true, "kinetic_energy": "Cs 99%"}, {"frequency_cm-1": 62, "symmetry": "E1u (⊥ c)", "relative_intensity": 0, "raman_active": false, "kinetic_energy": "Cs 63%, Lu 34%"}, {"frequency_cm-1": 74, "symmetry": "B2u", "relative_intensity": null, "raman_active": false, "kinetic_energy": "Lu 81%, S 19%"}, {"frequency_cm-1": 95, "symmetry": "B1g", "relative_intensity": null, "raman_active": false, "kinetic_energy": "Cs 97%"}, {"frequency_cm-1": 109, "symmetry": "A2u (∥ c)", "relative_intensity": 5, "raman_active": false, "kinetic_energy": "Cs 64%, Lu 26%"}, {"frequency_cm-1": 178, "symmetry": "E2u", "relative_intensity": null, "raman_active": false, "kinetic_energy": "S 80%, Lu 20%", "motion": "stretches Lu–S"}, {"frequency_cm-1": 180, "symmetry": "E1u (⊥ c)", "relative_intensity": 100, "raman_active": false, "kinetic_energy": "S 80%, Lu 19%", "motion": "stretches Lu–S"}, {"frequency_cm-1": 219, "symmetry": "E1g", "relative_intensity": null, "raman_active": true, "kinetic_energy": "S 100%", "motion": "stretches Lu–S"}, {"frequency_cm-1": 220, "symmetry": "E2g", "relative_intensity": null, "raman_active": true, "kinetic_energy": "S 99%", "motion": "stretches Lu–S"}, {"frequency_cm-1": 241, "symmetry": "A2u (∥ c)", "relative_intensity": 26, "raman_active": false, "kinetic_energy": "S 73%, Lu 27%", "motion": "stretches Lu–S"}, {"frequency_cm-1": 289, "symmetry": "A1g", "relative_intensity": null, "raman_active": true, "kinetic_energy": "S 100%", "motion": "stretches Lu–S"}, {"frequency_cm-1": 293, "symmetry": "B1g", "relative_intensity": null, "raman_active": false, "kinetic_energy": "S 97%", "motion": "stretches Lu–S"}, {"frequency_cm-1": 294, "symmetry": "B2u", "relative_intensity": null, "raman_active": false, "kinetic_energy": "S 81%, Lu 19%", "motion": "stretches Lu–S"}]}, "ground_state": {"method": "r²SCAN+rVV10", "program": "dft", "energy_above_hull_meV_per_atom": 0, "magnetic_order": "none"}, "notes_on_the_results": {"notes": ["The Born charges, as means over directions and each element's atoms, are 1.43 for Cs, 3.43 for Lu and −2.43 for S. A line's dipole needn't follow from the mean Born charges, since their principal values run from 1.05 to 2.18 for Cs and from 2.00 to 4.14 for Lu."]}, "run_times": {"this_property": ["r²SCAN+rVV10 finite-difference Γ-point phonons with their ground state (8 atoms, 72 k-points): 29 s on 16 vCPUs (Intel Xeon).", "r²SCAN DFPT permittivity and Born charges with their ground state (8 atoms, 72 k-points, further k-points of its own for the field's response): 32 s on 4 vCPUs (AMD EPYC).", "Together these used 9.9 vCPU-minutes."]}}